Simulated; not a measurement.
{"film": "amorphous Ga–Zn oxide (Ga:Zn = 5:1)", "defect": "one added H", "method": "Plane-wave PAW DFT in VASP 6.6.1, with the potentials In_d, Ga_d_GW, Zn, O and H, at 450 eV, in a periodic amorphous cell of about 72 metal atoms, made self-consistent at the one k-point (¼, ¼, ¼). Each run begins with a rough one in PBEsol, which in a charged cell gives a BRMIX warning, as it starts from neutral atoms. Every run is a single point at a structure that r²SCAN relaxed in our DFT code, in a cell that a learned potential had quenched. A defect's structure is a minimum from a search about one site. It needn't be the lowest there, nor its charge the stable one. The cell has one defect for about 100 O, and a uniform background cancels any charge. Its O are matched to the perfect film's by the least movement, which also names any vacant site, and a distance from the defect is from the nearest of that site and its H. r²SCAN and LAK are meta-GGAs, and HSE06 is a screened hybrid. A quadrupole coupling, as NMR sees it, is C_Q = eQV_zz/h, where V_zz is the largest principal value in size of the electric field gradient at the nucleus, with the atoms at rest and no spin. η is that tensor's asymmetry, from 0 to 1, and near 1 the sign of C_Q means little. Q is 2.85783 for ²H, −25.58 for ¹⁷O, 772 for ¹¹⁵In, 107 for ⁷¹Ga and 122 for ⁶⁷Zn, in mb (Pyykkö, Mol. Phys. 116, 1328, 2018), the last good to 8%. The cores are frozen, so their polarisation is left out. The atoms described are any H, any hydroxyl's O, the nearest metal to any H on metal and, where electrons are trapped, the nearby metal or pair of metals whose spheres gain most s electrons in r²SCAN. Beside an H, those must also match the metals that hold the electrons in our DFT code. If that leaves no O or no metal, the most changed one is added, which is that within 4 Å whose 1s level the defect moves most, up or down. In, Ga and Zn count as bonded to O within 2.65, 2.35 and 2.5 Å, and to H within 2.45, 2.2 and 2.25, and H to O within 1.3.", "film's_making": "The film is modelled by 8 cubic, periodic and stoichiometric cells of 174 atoms, with no surface and no hydrogen of their own. A learned potential cooled each from a melt, at 10 K/ps from 1,900 to 700 K, at no pressure. r²SCAN relaxed the cells to zero pressure, though a cube keeps a shear stress of about 1 GPa, and aged them: it put a vacancy (neutral, and +2) or a proton at each O, or a hydride beside each metal atom, relaxed, undid that and relaxed again, and kept any form that was over 0.04 eV lower with no O–O or metal–metal bond. A wider search can still find lower ones. A sputtered or ALD film isn't made so, and its structure may differ.", "known_errors": "Against PySCF's r²SCAN with all electrons in 11 small molecules, the gradients at In, Ga and Zn were on average 10 to 12% too small with the usual potentials, and 2 to 4% with semicore ones, which free the next s and p shells. With either they were about 4% too small at O, and 3% too large at H. In four cells of amorphous InGaZnO₄, semicore potentials raised In's by 10%, Ga's by 9% and Zn's by 4%. No value here is corrected for that. In five defects' cells with the usual potentials, a cutoff of 600 eV or four k-points moved an element's in r²SCAN by under 1% on average. No larger cell was tried, and no second code has repeated a film.", "lab_check": "Against seven measured couplings of Zn, Ga and O in crystalline oxides and hydroxides, r²SCAN's median miss was 20%, which misses our bar of 15%, LAK's 20% and HSE06's 18%. r²SCAN's were 20 to 26% too small at three Ga, 43% at the one Zn, and up to 17% too large at three O. With semicore potentials, which we tried afterwards, its median miss was 18%. We found none at In or H, or in a film.", "series": "Quadrupole couplings: added H atoms in amorphous Ga–Zn oxide (Ga:Zn = 5:1)", "cell": {"name": "cell 3, site 147", "atoms_with_no_defect": "Ga60 Zn12 O102", "side_Å": 12.83, "film's_density_g/cm³": 5.2}, "charge": "+1", "hydrogen_is": "a hydroxyl", "atoms_within_4_Å_of_the_defect_or_described_below,_by_their_numbers_in_this_cell,_xyz_in_Å": "H 174: 0.00 0.00 0.00; O 173: 0.82 -0.29 0.46; O 142: -1.72 0.21 -0.56; Ga 17: 2.19 0.69 -0.30; Zn 61: -1.66 -1.63 0.50; O 134: 1.82 -0.04 -2.05; Zn 64: 1.41 -2.25 0.99; Ga 15: -1.91 -0.46 -2.30; O 170: -1.93 -0.93 2.31; O 144: -0.34 -3.15 0.46; Ga 26: -3.03 1.32 0.17; O 111: 1.05 -1.47 2.79; O 76: -0.30 3.21 0.83; O 72: 2.19 2.41 -0.72; O 133: -1.98 -2.22 -1.70; Ga 7: -0.53 -0.52 3.35; Ga 19: 2.09 -1.89 -1.99; O 153: -0.79 0.46 -3.50; O 146: 0.06 1.22 3.42; O 79: 0.56 -2.56 -2.58; O 86: 2.80 1.23 2.14; Ga 50: -0.82 2.63 2.56; O 132: -2.50 2.07 2.02; O 145: -0.47 3.24 -1.99; O 108: 3.83 -0.14 -0.17; O 124: 2.44 -2.94 -0.48; Ga 41: 1.51 3.54 0.48", "nuclei": [{"nucleus": "²H of atom 174", "is": "a hydroxyl's H", "neighbours_(and_how_many_O_each_metal_has)": "nearest O at 0.982 and 1.83 Å; its O has Ga at 1.85 Å (4 O), Zn at 2.12 Å (4 O)", "C_Q_MHz": {"r²SCAN": 0.239, "LAK": 0.238, "HSE06": 0.24}, "η": {"r²SCAN": 0.11, "LAK": 0.12, "HSE06": 0.11}}, {"nucleus": "¹⁷O of atom 173", "is": "a hydroxyl's O", "neighbours_(and_how_many_O_each_metal_has)": "Ga at 1.85 Å (4 O), Zn at 2.12 Å (4 O); H at 0.982 Å", "from_the_defect_Å": 0.98, "in_the_perfect_film": "Ga at 1.82 Å (4 O), Zn at 1.99 Å (5 O), Zn at 2.04 Å (6 O), Ga at 2.29 Å (5 O)", "moved_from_there_Å": 0.69, "in_the_perfect_film_in_r²SCAN": {"C_Q_MHz": -3.37, "η": 0.98}, "C_Q_MHz": {"r²SCAN": 6.53, "LAK": 6.38, "HSE06": 6.66}, "η": {"r²SCAN": 0.91, "LAK": 0.99, "HSE06": 0.89}}, {"nucleus": "⁶⁷Zn of atom 64", "is": "the most changed metal within 4 Å", "neighbours": "O at 1.92, 2.00, 2.04 and 2.12 Å; nearest metal Ga at 3.08 Å", "from_the_defect_Å": 2.84, "in_the_perfect_film": "O at 1.93, 2.04, 2.07, 2.22, 2.40 and 2.41 Å; nearest metal Ga at 2.98 Å", "moved_from_there_Å": 0.46, "in_the_perfect_film_in_r²SCAN": {"C_Q_MHz": -22.3, "η": 0.69}, "C_Q_MHz": {"r²SCAN": -25.5, "LAK": -25.9, "HSE06": -26.4}, "η": {"r²SCAN": 0.74, "LAK": 0.76, "HSE06": 0.71}}], "other_atoms_within_4_Å": {"columns": "the atom (and its neighbours), its distance from the defect in Å, C_Q in MHz in the perfect film in r²SCAN, the same here in r²SCAN, LAK and HSE06, and η here in r²SCAN", "rows": ["O 142 (Ga2Zn) 1.83 4.68 4.43 4.15 4.58 0.70", "Ga 17 (4 O) 2.32 -32.8 26.5 26.8 27.3 0.68", "Zn 61 (5 O) 2.37 -11.1 -6.7 -6.9 -6.9 0.47", "O 134 (Ga3) 2.74 4.47 4.93 4.64 5.03 0.62", "Ga 15 (4 O) 3.02 24.7 24.8 24.7 25.5 0.29", "O 170 (Ga2Zn) 3.15 5.67 5.45 5.06 5.65 0.67", "O 144 (Ga2Zn2) 3.20 3.70 -2.90 -2.81 -2.98 0.60", "Ga 26 (5 O) 3.31 23.7 19.8 20.0 20.4 0.74", "O 111 (Ga3Zn) 3.33 -2.42 -1.94 -1.90 -1.94 0.76", "O 76 (Ga3) 3.33 5.49 5.42 5.04 5.65 0.48", "O 72 (Ga2) 3.34 5.39 5.19 4.87 5.37 0.35", "O 133 (Ga3Zn) 3.43 3.42 3.87 3.66 4.00 0.55", "Ga 7 (4 O) 3.43 26.3 24.0 24.0 25.0 0.15", "Ga 19 (4 O, was 5 O) 3.45 27.5 31.1 31.0 31.8 0.63", "O 153 (Ga3) 3.62 6.49 6.59 6.20 6.78 0.33", "O 146 (Ga2Zn) 3.63 5.09 5.19 4.88 5.34 0.72", "O 79 (Ga2Zn) 3.68 5.32 4.61 4.27 4.77 0.76", "O 86 (Ga2) 3.73 4.34 4.47 4.23 4.60 0.58", "Ga 50 (4 O) 3.76 19.1 17.9 18.0 18.3 0.46", "O 132 (Ga3, was Ga3Zn) 3.82 3.94 4.50 4.25 4.66 0.13", "O 145 (Ga3) 3.83 6.07 5.91 5.55 6.10 0.38", "O 108 (Ga3) 3.84 5.59 5.75 5.40 5.94 0.26", "O 124 (Ga2Zn) 3.85 5.46 6.64 6.29 6.79 0.50", "Ga 41 (4 O) 3.88 -25.0 -25.4 -25.4 -26.6 0.28"]}, "run_times": ["r²SCAN ground state, with core levels and field gradients, in VASP, 2 runs (174 to 175 atoms): 509 to 633 s each on 16 vCPUs (Intel Xeon).", "LAK ground state, with core levels and field gradients, in VASP (175 atoms): 800 s on 16 vCPUs (Intel Xeon).", "HSE06 ground state, with core levels and field gradients, in VASP (175 atoms): 2,715 s on 16 vCPUs (AMD EPYC)."]}